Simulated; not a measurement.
{"formula": "CrMn4Co10Ge5", "space_group": "R-3m", "property": "relaxed structure and formation energy", "method": {"name": "r²SCAN", "program": "dft", "known_error": "On magnetic metals in our tests, it missed measured formation enthalpies by 0.08 eV per atom and volumes by 2% on average. Its competing phases and elements may have used any of our builds. Put on one zero, their energies agreed within 0.13 meV per atom in nine of ten, but about one magnetic run in fifty ended in another state."}, "notes": ["A learned potential took the relaxation's first steps, and DFT finished it. No distortion of lower symmetry was looked for, except any that an order of spins or orbitals brings, so the crystal may be unstable against one.", "The hull is built from a list of measured and predicted phases of these elements, in the same method. Most of those were relaxed by a learned potential and then loosely by DFT, which in a few left the potential's cell as it was.", "In our tests the cohesive energies of 22 transition metals missed by 0.4 eV per atom on average, and a compound carries its elements' errors in proportion.", "The states at the Fermi level are averaged over about 0.1 eV.", "A label such as Mn1 counts that element's sites, in the structure's order.", "Our list of phases has no other structure of this formula, so none was compared.", "The relaxed crystal is itself among the listed phases, one from the Materials Project.", "r²SCAN puts the magnetic metals Cr, Fe and Co too low in energy beside many of their compounds, so one that has been made can seem unstable, most of all where that element is among its competing phases. In our tests, the formation energies of CoSb, Co₂P, Zr₂Co, HfCo₂, FeGe, FeSi and Cr₃Si lay about 0.1 to 0.2 eV per atom above measured ones, but those of Pt's alloys with Cr or Fe (CrPt₃, FePt, FePt₃ and Fe₃Pt) lay about as far below.", "r²SCAN can give a metal moments that are too large, or that the real one lacks, and can choose the wrong order."], "structure": {"cell": {"a": 4.021, "c": 49.243}, "sites": [["Cr", "3a", 0, 0, 0], ["Mn", "6c", 0, 0, 0.2], ["Mn", "6c", 0, 0, 0.4], ["Co", "6c", 0, 0, 0.0499], ["Co", "6c", 0, 0, 0.15], ["Co", "6c", 0, 0, 0.2501], ["Co", "6c", 0, 0, 0.3499], ["Co", "6c", 0, 0, 0.4499], ["Ge", "3b", 0, 0, 0.5], ["Ge", "6c", 0, 0, 0.1001], ["Ge", "6c", 0, 0, 0.3002]], "relaxed_in": "r²SCAN", "before_relaxation": {"source": "a calculated one from the Materials Project", "space_group": "R-3m", "cell": {"a": 4.066, "c": 49.301}, "sites": [["Cr", "3a", 0, 0, 0], ["Mn", "6c", 0, 0, 0.1999], ["Mn", "6c", 0, 0, 0.4002], ["Co", "6c", 0, 0, 0.0501], ["Co", "6c", 0, 0, 0.1499], ["Co", "6c", 0, 0, 0.25], ["Co", "6c", 0, 0, 0.3497], ["Co", "6c", 0, 0, 0.4501], ["Ge", "3b", 0, 0, 0.5], ["Ge", "6c", 0, 0, 0.1001], ["Ge", "6c", 0, 0, 0.3002]]}}, "values": {"formation_energy_eV_per_atom": -0.237, "energy_above_hull_meV_per_atom": 0, "cohesive_energy_eV_per_atom": 4.39, "band_gap_eV": 0.0, "states_at_fermi_level_per_eV_per_atom": 0.3, "unenhanced_sommerfeld_coefficient_mJ_per_K2_per_mol_of_atoms": 0.71, "density_g_per_cm3": 8.85, "volume_Å3_per_atom": 11.49, "magnetic_order": "ferromagnetic", "kind_of_order_is_decided_in_this_method": true, "net_moment_μB_per_formula_unit": 24.08, "dimensions_of_bonding": 3, "is_polar": false, "nearest_neighbours_Å": {"Co–Ge": 2.45, "Cr–Co": 2.46, "Mn–Co": 2.46}, "neighbours": {"Cr": "8 Co at 2.46 Å and 6 Ge at 2.84 Å", "Mn1 and Mn2": "8 Co at 2.46 to 2.47 Å and 6 Ge at 2.84 to 2.85 Å", "Co1": "1 Cr at 2.46 Å, 4 Ge (3 at 2.46 and 1 at 2.47 Å), 3 Mn at 2.46 Å and 6 Co at 2.84 Å", "Co2, Co3 and Co5": "4 Ge at 2.46 to 2.47 Å, 4 Mn at 2.46 to 2.47 Å and 6 Co at 2.84 Å", "Co4": "4 Ge (1 at 2.45 and 3 at 2.46 Å), 3 Cr at 2.46 Å, 1 Mn at 2.47 Å and 6 Co at 2.84 Å", "Ge1 and Ge2": "8 Co at 2.46 to 2.47 Å and 6 Mn at 2.84 to 2.85 Å", "Ge3": "8 Co (1 at 2.45, 6 at 2.46 and 1 at 2.47 Å), 3 Cr at 2.84 Å and 3 Mn at 2.85 Å"}, "lowest_mixture_of_other_formulas": [{"formula": "Co2MnGe", "space_group": "Fm-3m", "share_of_atoms": 0.8, "formation_energy_eV_per_atom": -0.272, "structure_is_from": "the Materials Project"}, {"formula": "Co2CrGe", "space_group": "Fm-3m", "share_of_atoms": 0.2, "formation_energy_eV_per_atom": -0.097, "structure_is_from": "the Materials Project"}], "energy_above_that_mixture_meV_per_atom": 0}, "notes_on_the_results": {"notes": ["The formation energy is relative to antiferromagnetic bcc Cr, antiferromagnetic δ-Mn (lower in r²SCAN than its usual form), ferromagnetic fcc Co (lower in r²SCAN than its usual form) and diamond Ge."]}, "run_times": {"relaxation_and_ground_state": ["The learned potential PET-OMat, first guess at the structure, which DFT may not use (20 atoms): 8 s on 4 vCPUs (AMD EPYC).", "r²SCAN single point (20 atoms, 49 k-points, spin-polarised): 39 s on 4 vCPUs (Intel Xeon).", "r²SCAN single point, 63 runs (spin-polarised): from 6 s (20 atoms, 169 k-points, light settings) to 5.7 min (80 atoms, 100 k-points, light settings) on 16 vCPUs, summing to 43 min.", "r²SCAN relaxation, 3 runs (spin-polarised): from 31 s (20 atoms, 196 k-points, 5 steps) to 2.1 min (40 atoms, 100 k-points, 6 steps) on 16 vCPUs (Intel Xeon), summing to 3.1 min.", "r²SCAN single point with band energies, 2 runs (20 atoms, 1,250 k-points, spin-polarised): 63 s (bands at 8 k-points) and 4.1 min (bands at 111 k-points) on 16 vCPUs.", "Together these used 14 vCPU-hours."]}}